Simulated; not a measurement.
{"formula": "C20H32MnN6O12", "space_group": "P-1", "property": "electric field gradients and quadrupole couplings", "method": {"name": "r²SCAN+rVV10", "program": "dft", "known_error": "In our tests on 74 crystals, none a known magnet or with a U, 83 quadrupole couplings lay typically 10% from the measured ones, but small ones can be far off, and in four salts with nearly degenerate d orbitals Fe's Mössbauer splittings were mostly 1.6 to 3 times too large."}, "notes": ["The gradients are for atoms at rest. Vzz is the tensor's principal value of largest size. A coupling is the size of eQVzz/h, for the isotope's tabulated quadrupole moment Q (Stone, IAEA, INDC(NDS)-0833, 2021). A site's number counts its element's sites in the structure's order.", "The gradients are those of the magnetic state, whose order, uneven filling of the orbitals or slight distortion can give a site a gradient or an asymmetry that the structure's symmetry forbids. Where it makes a site's atoms differ, the largest is given. An NQR line leaves out the hyperfine field of that order, which would split it.", "Our tests had no ²H, and no ¹⁴N in a molecule. Where water or a CH₃, NH₃ or NH₄ group turns, a measured coupling is an average, and can be far smaller.", "The remaining notes are on the crystal's structure and ground state.", "Without a U, the gap in r²SCAN+rVV10 of a compound with moments on an open d shell can be several times too narrow.", "r²SCAN+rVV10 can choose the wrong magnetic order, or give one to a crystal that really has none."], "caution": "Some of these results are doubtful; see the notes after them.", "structure": {"cell": {"a": 6.835, "b": 8.919, "c": 11.841, "alpha": 67.41, "beta": 80.04, "gamma": 72.45}, "sites": [["N", "2i", 0.1878, 0.8273, 0.9043], ["N", "2i", 0.2199, 0.5594, 0.4952], ["N", "2i", 0.3686, 0.6665, 0.8008], ["H", "2i", 0.0616, 0.2742, 0.482], ["H", "2i", 0.0909, 0.3932, 0.6481], ["H", "2i", 0.1026, 0.8104, 0.3893], ["H", "2i", 0.1599, 0.7738, 0.5404], ["H", "2i", 0.1938, 0.3895, 0.1224], ["H", "2i", 0.2376, 0.086, 0.7164], ["H", "2i", 0.3046, 0.0858, 0.0707], ["H", "2i", 0.2595, 0.483, 0.6815], ["H", "2i", 0.3604, 0.3246, 0.6157], ["H", "2i", 0.2947, 0.6305, 0.3105], ["H", "2i", 0.2512, 0.9816, 0.6147], ["H", "2i", 0.3807, 0.8849, 0.0973], ["H", "2i", 0.3659, 0.1354, 0.3645], ["H", "2i", 0.3794, 0.0164, 0.2718], ["H", "2i", 0.4441, 0.9129, 0.4268], ["H", "2i", 0.4589, 0.6326, 0.7289], ["Mn", "1a", 0, 0, 0], ["C", "2i", 0.098, 0.6263, 0.099], ["C", "2i", 0.0978, 0.7273, 0.4849], ["C", "2i", 0.1976, 0.6626, 0.9753], ["C", "2i", 0.2333, 0.4322, 0.617], ["C", "2i", 0.3139, 0.523, 0.3972], ["C", "2i", 0.2925, 0.8259, 0.7993], ["C", "2i", 0.3112, 0.56, 0.9113], ["C", "2i", 0.3224, 0.9759, 0.6928], ["C", "2i", 0.3699, 0.3756, 0.9432], ["C", "2i", 0.4519, 0.0226, 0.3444], ["O", "2i", 0.0038, 0.7441, 0.1346], ["O", "2i", 0.1114, 0.4703, 0.1696], ["O", "2i", 0.2614, 0.9837, 0.0865], ["O", "2i", 0.3071, 0.2894, 0.0498], ["O", "2i", 0.4173, 0.3803, 0.4012], ["O", "2i", 0.4751, 0.3175, 0.8655]], "relaxed_in": "r²SCAN+rVV10", "starting_structure": "a measured one from the Crystallography Open Database"}, "values": {"sites": {"N1": {"Vzz_1e21_V_per_m2": -6.01, "asymmetry": 0.35, "isotope": "14N", "quadrupole_coupling_size_MHz": 2.97, "highest_NQR_line_MHz": 2.49}, "N2": {"Vzz_1e21_V_per_m2": -7.4, "asymmetry": 0.12, "isotope": "14N", "quadrupole_coupling_size_MHz": 3.66, "highest_NQR_line_MHz": 2.85}, "N3": {"Vzz_1e21_V_per_m2": 3.3, "asymmetry": 0.87, "isotope": "14N", "quadrupole_coupling_size_MHz": 1.63, "highest_NQR_line_MHz": 1.58}, "H1": {"Vzz_1e21_V_per_m2": 2.67, "asymmetry": 0.08, "isotope": "2H", "quadrupole_coupling_size_MHz": 0.184, "highest_NQR_line_MHz": 0.142}, "H2": {"Vzz_1e21_V_per_m2": 2.78, "asymmetry": 0.06, "isotope": "2H", "quadrupole_coupling_size_MHz": 0.192, "highest_NQR_line_MHz": 0.147}, "H3": {"Vzz_1e21_V_per_m2": 2.73, "asymmetry": 0.08, "isotope": "2H", "quadrupole_coupling_size_MHz": 0.189, "highest_NQR_line_MHz": 0.145}, "H4": {"Vzz_1e21_V_per_m2": 2.73, "asymmetry": 0.07, "isotope": "2H", "quadrupole_coupling_size_MHz": 0.189, "highest_NQR_line_MHz": 0.145}, "H5": {"Vzz_1e21_V_per_m2": 1.37, "asymmetry": 0.33, "isotope": "2H", "quadrupole_coupling_size_MHz": 0.094, "highest_NQR_line_MHz": 0.078}, "H6": {"Vzz_1e21_V_per_m2": 2.72, "asymmetry": 0.03, "isotope": "2H", "quadrupole_coupling_size_MHz": 0.188, "highest_NQR_line_MHz": 0.142}, "H7": {"Vzz_1e21_V_per_m2": 3.32, "asymmetry": 0.12, "isotope": "2H", "quadrupole_coupling_size_MHz": 0.23, "highest_NQR_line_MHz": 0.179}, "H8": {"Vzz_1e21_V_per_m2": 2.8, "asymmetry": 0.07, "isotope": "2H", "quadrupole_coupling_size_MHz": 0.193, "highest_NQR_line_MHz": 0.149}, "H9": {"Vzz_1e21_V_per_m2": 2.81, "asymmetry": 0.06, "isotope": "2H", "quadrupole_coupling_size_MHz": 0.194, "highest_NQR_line_MHz": 0.148}, "H10": {"Vzz_1e21_V_per_m2": 2.51, "asymmetry": 0.08, "isotope": "2H", "quadrupole_coupling_size_MHz": 0.174, "highest_NQR_line_MHz": 0.134}, "H11": {"Vzz_1e21_V_per_m2": 2.74, "asymmetry": 0.02, "isotope": "2H", "quadrupole_coupling_size_MHz": 0.189, "highest_NQR_line_MHz": 0.143}, "H12": {"Vzz_1e21_V_per_m2": 3.14, "asymmetry": 0.12, "isotope": "2H", "quadrupole_coupling_size_MHz": 0.217, "highest_NQR_line_MHz": 0.17}, "H13": {"Vzz_1e21_V_per_m2": 2.76, "asymmetry": 0.04, "isotope": "2H", "quadrupole_coupling_size_MHz": 0.19, "highest_NQR_line_MHz": 0.145}, "H14": {"Vzz_1e21_V_per_m2": 2.77, "asymmetry": 0.04, "isotope": "2H", "quadrupole_coupling_size_MHz": 0.191, "highest_NQR_line_MHz": 0.145}, "H15": {"Vzz_1e21_V_per_m2": 2.75, "asymmetry": 0.03, "isotope": "2H", "quadrupole_coupling_size_MHz": 0.19, "highest_NQR_line_MHz": 0.144}, "H16": {"Vzz_1e21_V_per_m2": 2.16, "asymmetry": 0.17, "isotope": "2H", "quadrupole_coupling_size_MHz": 0.149, "highest_NQR_line_MHz": 0.118}, "Mn": {"Vzz_1e21_V_per_m2": 4.25, "asymmetry": 0.22, "Vzz_axis": "at 86° to its shortest bond (to O)", "isotope": "55Mn", "quadrupole_coupling_size_MHz": 33.9, "highest_NQR_line_MHz": 10.1}, "C1": {"Vzz_1e21_V_per_m2": 3.42, "asymmetry": 0.59}, "C2": {"Vzz_1e21_V_per_m2": 3.06, "asymmetry": 0.04}, "C3": {"Vzz_1e21_V_per_m2": -1.2, "asymmetry": 0.15}, "C4": {"Vzz_1e21_V_per_m2": 3.37, "asymmetry": 0.08}, "C5": {"Vzz_1e21_V_per_m2": 3.54, "asymmetry": 0.62}, "C6": {"Vzz_1e21_V_per_m2": -2.27, "asymmetry": 0.46}, "C7": {"Vzz_1e21_V_per_m2": -2.04, "asymmetry": 0.17}, "C8": {"Vzz_1e21_V_per_m2": 1.0, "asymmetry": 0.85}, "C9": {"Vzz_1e21_V_per_m2": 3.25, "asymmetry": 0.25}, "C10": {"Vzz_1e21_V_per_m2": 1.22, "asymmetry": 0.1}, "O1": {"Vzz_1e21_V_per_m2": -12.7, "asymmetry": 0.47, "isotope": "17O", "quadrupole_coupling_size_MHz": 7.89, "highest_NQR_line_MHz": 2.28}, "O2": {"Vzz_1e21_V_per_m2": 11.8, "asymmetry": 0.04, "isotope": "17O", "quadrupole_coupling_size_MHz": 7.28, "highest_NQR_line_MHz": 2.18}, "O3": {"Vzz_1e21_V_per_m2": -12.8, "asymmetry": 0.76, "isotope": "17O", "quadrupole_coupling_size_MHz": 7.93, "highest_NQR_line_MHz": 2.18}, "O4": {"Vzz_1e21_V_per_m2": 10.3, "asymmetry": 0.87, "isotope": "17O", "quadrupole_coupling_size_MHz": 6.39, "highest_NQR_line_MHz": 1.73}, "O5": {"Vzz_1e21_V_per_m2": -12.6, "asymmetry": 0.56, "isotope": "17O", "quadrupole_coupling_size_MHz": 7.81, "highest_NQR_line_MHz": 2.22}, "O6": {"Vzz_1e21_V_per_m2": -12.9, "asymmetry": 0.44, "isotope": "17O", "quadrupole_coupling_size_MHz": 8.0, "highest_NQR_line_MHz": 2.32}}}, "ground_state": {"method": "r²SCAN+rVV10", "program": "dft", "energy_above_hull_meV_per_atom": 133, "magnetic_order": "ferromagnetic", "kind_of_order_is_decided_in_this_method": false}, "notes_on_the_results": {"notes": ["By Löwdin's projections, Mn's d orbitals hold 5.21 electrons, and dxy + dx²−y² − (dxz + dyz)/2 − dz² is +0.02, with z along the axis of Vzz. These counts move charge from anions to cations, so they compare only between sites with like neighbours, and to about 0.03 electron. A positive imbalance makes Vzz more positive, but uneven p orbitals, which aren't counted, often outweigh it.", "Where the asymmetry is near 1, Vzz's sign and axis say little.", "The remaining notes are on the crystal's structure and ground state.", "Its volume ends 9% smaller and its cell's a ends 7% shorter than in the measured structure from which it began. The calculation leaves out thermal and zero-point expansion.", "The magnetic order is undecided, since the lowest states are too close to rank with confidence."]}, "run_times": {"this_property": ["r²SCAN+rVV10 single point with electric field gradients (71 atoms, 72 k-points, spin-polarised): 2.2 min on 16 vCPUs (Intel Xeon).", "r²SCAN+rVV10 single point (71 atoms, 72 k-points, spin-polarised): 97 s on 16 vCPUs (AMD EPYC).", "Together these used 61 vCPU-minutes."]}}